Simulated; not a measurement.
{"formula": "C33H24N4", "space_group": "P1", "property": "relaxed structure and formation energy", "method": {"name": "r²SCAN+rVV10", "program": "dft", "known_error": "On molecular and organic crystals with hydrogen in our tests, none with a Hubbard U, it put 14 formation energies 0.1 eV per atom below their measured enthalpies, and made volumes 5% too small, on average. Its competing phases and elements may have used any of our builds. Put on one zero, their energies agreed within 0.13 meV per atom in nine of ten, but about one magnetic run in fifty ended in another state."}, "notes": ["The hull is built from a list of measured and predicted phases of these elements, in the same method. Most of those were relaxed by a learned potential and then loosely by DFT, which in a few left the potential's cell as it was.", "The formation energy leaves out zero-point energy, which matters with so much hydrogen.", "The cohesive energy is relative to free atoms, and not to free molecules.", "An organic compound can lie far above the hull and still keep, since its bonds change only over high barriers.", "The groups are judged by their atoms' distances, and leave out bonds to metals.", "A label such as C1 counts that element's sites, in the structure's order.", "The formation energy is relative to graphite, H₂ molecules and N₂ molecules.", "Our list of phases has no other structure of this formula, so none was compared.", "In a crystal of molecules, the gap in r²SCAN+rVV10 was typically 35 to 45% narrower than by G₀W₀ in our tests."], "values": {"formation_energy_eV_per_atom": 0.036, "energy_above_hull_meV_per_atom": 195, "cohesive_energy_eV_per_atom": 5.37, "band_gap_eV": 2.13, "gap_is_direct": false, "least_direct_gap_eV": 2.41, "density_g_per_cm3": 1.39, "volume_Å3_per_atom": 9.35, "magnetic_order": "none", "covalent_groups_of_non_metals_per_formula_unit": {"C33H24N4": 1}, "dimensions_of_bonding": 0, "is_polar": true, "nearest_neighbours_Å": {"C–H": 1.08, "C–N": 1.28, "C–C": 1.36}, "neighbours": {"C1 and C11": "1 H at 1.10 Å, 1 N at 1.28 Å and 1 C at 1.46 Å (N–C–C 120 to 121°)", "C2, C3, C4, C5, C7, C12, C13, C14, C15, C16, C17, C19, C20, C21, C22, C24, C25, C27, C29 and C31": "1 H at 1.08 to 1.09 Å and 2 C at 1.36 to 1.42 Å (C–C–C 119 to 121°)", "C6, C10, C26 and C30": "3 C at 1.39 to 1.51 Å", "C8, C9, C18, C23, C28 and C33": "1 N at 1.33 to 1.40 Å and 2 C at 1.40 to 1.46 Å", "C32": "2 H at 1.09 Å (106° apart) and 2 C at 1.51 Å (C–C–C 113°)", "H1, H2, H3, H4, H5, H6, H7, H8, H9, H10, H11, H12, H13, H14, H15, H16, H17, H18, H19, H20, H21, H22, H23 and H24": "1 C at 1.08 to 1.10 Å", "N1, N2, N3 and N4": "2 C at 1.28 to 1.40 Å (118 to 123° apart)"}, "lowest_mixture_of_other_formulas": [{"formula": "C", "share_of_atoms": 0.492}, {"formula": "NH3", "space_group": "P2_13", "share_of_atoms": 0.262, "formation_energy_eV_per_atom": -0.365, "structure_is_from": "the Materials Project"}, {"formula": "CH4", "space_group": "I-43m", "share_of_atoms": 0.246, "formation_energy_eV_per_atom": -0.258, "structure_is_from": "the Materials Project"}], "energy_above_that_mixture_meV_per_atom": 195}, "structure": {"cell": {"a": 4.54, "b": 5.862, "c": 21.87, "alpha": 89.31, "beta": 88.36, "gamma": 78.7}, "sites": [["C", "1a", 0, 0, 0], ["C", "1a", 0.0155, 0.4119, 0.2755], ["C", "1a", 0.0191, 0.7161, 0.6233], ["C", "1a", 0.0428, 0.2378, 0.7902], ["C", "1a", 0.1175, 0.3829, 0.8336], ["C", "1a", 0.1192, 0.8553, 0.5772], ["C", "1a", 0.1911, 0.0029, 0.7878], ["C", "1a", 0.2778, 0.15, 0.489], ["C", "1a", 0.3263, 0.0259, 0.0792], ["C", "1a", 0.3408, 0.2978, 0.8762], ["C", "1a", 0.3523, 0.3083, 0.4415], ["C", "1a", 0.3579, 0.7707, 0.5355], ["C", "1a", 0.4097, 0.1777, 0.1212], ["C", "1a", 0.4091, 0.9155, 0.8287], ["C", "1a", 0.4301, 0.4408, 0.9208], ["C", "1a", 0.4402, 0.9175, 0.4922], ["C", "1a", 0.4726, 0.7919, 0.0806], ["C", "1a", 0.4876, 0.0591, 0.8746], ["C", "1a", 0.5317, 0.6225, 0.3493], ["C", "1a", 0.6265, 0.0989, 0.164], ["C", "1a", 0.6401, 0.7462, 0.3023], ["C", "1a", 0.6511, 0.3474, 0.9598], ["C", "1a", 0.6653, 0.3889, 0.3601], ["C", "1a", 0.6909, 0.7143, 0.1231], ["C", "1a", 0.6523, 0.0469, 0.6589], ["C", "1a", 0.7696, 0.8659, 0.1659], ["C", "1a", 0.7447, 0.186, 0.6144], ["C", "1a", 0.7749, 0.1066, 0.9565], ["C", "1a", 0.7891, 0.8099, 0.6633], ["C", "1a", 0.882, 0.6431, 0.2643], ["C", "1a", 0.9097, 0.2872, 0.3227], ["C", "1a", 0.9999, 0.7793, 0.2134], ["C", "1a", 0.9773, 0.0944, 0.5719], ["H", "1a", 0.0062, 0.5642, 0.8367], ["H", "1a", 0.0761, 0.9288, 0.2324], ["H", "1a", 0.0648, 0.8104, 0.9969], ["H", "1a", 0.1236, 0.5334, 0.626], ["H", "1a", 0.1975, 0.6701, 0.1919], ["H", "1a", 0.1307, 0.8909, 0.7531], ["H", "1a", 0.2064, 0.3301, 0.2471], ["H", "1a", 0.2003, 0.4781, 0.4399], ["H", "1a", 0.3008, 0.3594, 0.1191], ["H", "1a", 0.3254, 0.6235, 0.9222], ["H", "1a", 0.3432, 0.7083, 0.3775], ["H", "1a", 0.4158, 0.6691, 0.0485], ["H", "1a", 0.4759, 0.5914, 0.5382], ["H", "1a", 0.5231, 0.735, 0.8272], ["H", "1a", 0.4719, 0.1185, 0.6909], ["H", "1a", 0.5372, 0.9275, 0.295], ["H", "1a", 0.6252, 0.8627, 0.4599], ["H", "1a", 0.6894, 0.22, 0.196], ["H", "1a", 0.6424, 0.3685, 0.6105], ["H", "1a", 0.7373, 0.4496, 0.9933], ["H", "1a", 0.7108, 0.702, 0.6985], ["H", "1a", 0.8014, 0.5323, 0.1229], ["H", "1a", 0.8685, 0.3015, 0.7578], ["H", "1a", 1.0137, 0.1079, 0.3322], ["N", "1a", 0.0548, 0.2371, 0.5276], ["N", "1a", 0.1059, 0.1246, 0.0382], ["N", "1a", 0.581, 0.2443, 0.4057], ["N", "1a", 0.6975, 0.9655, 0.9155]], "relaxed_in": "r²SCAN+rVV10", "before_relaxation": {"source": "a measured one from the Crystallography Open Database", "space_group": "P1", "cell": {"a": 4.605, "b": 6.019, "c": 22.217, "alpha": 88.39, "beta": 88.52, "gamma": 78.04}, "sites": [["C", "1a", 0, 0, 0], ["C", "1a", 0.0011, 0.3974, 0.2751], ["C", "1a", 0.0396, 0.7112, 0.6232], ["C", "1a", 0.0584, 0.2406, 0.7902], ["C", "1a", 0.1264, 0.3795, 0.8328], ["C", "1a", 0.1377, 0.8476, 0.5771], ["C", "1a", 0.205, 0.0108, 0.7887], ["C", "1a", 0.2903, 0.1356, 0.4892], ["C", "1a", 0.3184, 0.0149, 0.0799], ["C", "1a", 0.3454, 0.296, 0.876], ["C", "1a", 0.3658, 0.2915, 0.4415], ["C", "1a", 0.3694, 0.7632, 0.5353], ["C", "1a", 0.4005, 0.1595, 0.1211], ["C", "1a", 0.419, 0.924, 0.8298], ["C", "1a", 0.4282, 0.4329, 0.9205], ["C", "1a", 0.4485, 0.9064, 0.4918], ["C", "1a", 0.4599, 0.786, 0.082], ["C", "1a", 0.4921, 0.0641, 0.875], ["C", "1a", 0.5319, 0.6006, 0.3491], ["C", "1a", 0.6139, 0.0779, 0.1639], ["C", "1a", 0.635, 0.7237, 0.3023], ["C", "1a", 0.6437, 0.3407, 0.96], ["C", "1a", 0.6642, 0.3721, 0.3595], ["C", "1a", 0.6759, 0.7053, 0.1245], ["C", "1a", 0.6827, 0.0357, 0.6581], ["C", "1a", 0.7537, 0.8507, 0.1665], ["C", "1a", 0.771, 0.1713, 0.6138], ["C", "1a", 0.7734, 0.106, 0.9567], ["C", "1a", 0.8172, 0.8033, 0.6628], ["C", "1a", 0.8695, 0.6242, 0.2645], ["C", "1a", 0.899, 0.2732, 0.3219], ["C", "1a", 0.9838, 0.7609, 0.2137], ["C", "1a", 0.9993, 0.0808, 0.5718], ["H", "1a", 0.0279, 0.5309, 0.8334], ["H", "1a", 0.0499, 0.8881, 0.2307], ["H", "1a", 0.0735, 0.844, 0.9992], ["H", "1a", 0.127, 0.5577, 0.6266], ["H", "1a", 0.1543, 0.6656, 0.1943], ["H", "1a", 0.1565, 0.9172, 0.7596], ["H", "1a", 0.159, 0.3279, 0.2506], ["H", "1a", 0.2533, 0.4384, 0.438], ["H", "1a", 0.3114, 0.3131, 0.12], ["H", "1a", 0.3359, 0.5853, 0.9227], ["H", "1a", 0.3746, 0.6703, 0.3737], ["H", "1a", 0.4093, 0.6865, 0.0548], ["H", "1a", 0.4669, 0.6117, 0.5374], ["H", "1a", 0.5165, 0.7726, 0.828], ["H", "1a", 0.5327, 0.0973, 0.6853], ["H", "1a", 0.5455, 0.8757, 0.296], ["H", "1a", 0.6027, 0.8547, 0.4646], ["H", "1a", 0.6638, 0.1774, 0.1912], ["H", "1a", 0.6805, 0.3243, 0.6112], ["H", "1a", 0.7047, 0.43, 0.9887], ["H", "1a", 0.7548, 0.7123, 0.6929], ["H", "1a", 0.7696, 0.5528, 0.1249], ["H", "1a", 0.9143, 0.2978, 0.7621], ["H", "1a", 0.9895, 0.1215, 0.3282], ["N", "1a", 0.0734, 0.2232, 0.5275], ["N", "1a", 0.097, 0.1175, 0.0384], ["N", "1a", 0.582, 0.2269, 0.4055], ["N", "1a", 0.7029, 0.9695, 0.916]]}}, "measured": ["Measured at an unlisted temperature: a = 4.605 Å, b = 6.019 Å, c = 22.217 Å, α = 88.39°, β = 88.52° and γ = 78.04° (Acta Crystallographica E, 2011; COD 2230319). The relaxed volume is 5.2% smaller. In the measured cell, the relaxed fractional coordinates put every atom but H within 0.13 Å of its measured place, and every H within 0.30 Å. A measured place of H is often rough, above all where it was found with X-rays, which hardly see H and put it too near the atom that it is bonded to."], "notes_on_the_results": {"notes": ["DFT reaches this structure both by itself and after a learned potential has taken the relaxation's first steps. No distortion of lower symmetry was looked for, except any that an order of spins or orbitals brings, so the crystal may be unstable against one.", "Its volume ends 5% smaller than in the measured structure from which it began. The calculation leaves out thermal and zero-point expansion.", "The strongest bonds, judged by their lengths, form separate C₃₃H₂₄N₄ groups, and the shortest contact between those is H–H at 2.10 Å. Between atoms other than H it is C–C at 3.32 Å.", "No moments survive from a start with parallel spins.", "The band gap is indirect, from the zone-boundary point k = (0.5, 0.5, 0.5) to the zone-boundary point k = (0, 0, 0.5). The least direct gap lies at the zone-boundary point k = (0.5, 0.5, 0.5). Here k is in the reciprocal axes of the conventional cell."]}, "run_times": {"relaxation_and_ground_state": ["The learned potential PET-MAD, first guess at the structure, which DFT may not use (61 atoms): 68 s on 4 vCPUs (AMD EPYC).", "r²SCAN+rVV10 single point, 2 runs (61 atoms, 20 k-points, spin-polarised): 22 to 23 s each on 16 vCPUs (AMD EPYC).", "r²SCAN+rVV10 relaxation, 4 runs (61 atoms): from 19 s (20 k-points, 2 steps) to 54 s (20 k-points, 14 steps) on 16 vCPUs, summing to 2.6 min.", "r²SCAN+rVV10 single point with band energies, 3 runs (61 atoms, 20 k-points): from 15 s (bands at 15 k-points) to 56 s (bands at 75 k-points) on 16 vCPUs, summing to 1.8 min.", "Together these used 86 vCPU-minutes."]}}